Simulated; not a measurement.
{"formula": "Bi3O3(PO4)", "space_group": "C2/m", "property": "orbital make-up of the electronic states", "method": {"name": "r²SCAN, with Löwdin's projections of the states", "program": "our DFT code", "known_error": "In our tests on 61 crystals, our DFT code and VASP agreed within 0.05 eV on a centre and 1 point on a share nine times in ten, but another choice of orbitals often changes a share by 10 to 60% of itself, and typically moves a centre by 0.1 eV, or by 0.3 for an early metal's d and 0.7 for a metal's p."}, "notes": ["Our DFT code projects the states on free atoms' orbitals, made orthogonal by Löwdin's method, and our own script averages over energy, so counts and shares are approximate.", "A shell's centre is the mean energy of the middle 80% of its filled states, over all its element's atoms, and its marks are the means around their 10% and 90% points. Its count includes its share of the bonds, so a formally empty shell has one too.", "What a shell has below the lowest energy that is counted, as in the 2s bands of N, O and F, is left out, so its count can be short.", "Energies are from the valence-band top, and states are counted down to −12 eV, or −17 for Bi 6s. A shell may have gaps between its marks, so its centre is a mean and needn't be a level. Weight in a distant band can pull a mark far out, and the centre too.", "The shares of the highest filled and the lowest empty state are means over any states that are degenerate with them. Those within 0.3 eV can differ, since a flatter band nearby can outweigh that state.", "The rest of the states lies in shells that aren't named, such as most elements' outer s, or in no orbital, as between the atoms.", "These states are calculated without spin–orbit coupling, which would split Bi 6p.", "The remaining notes are on the crystal's structure and ground state.", "With spin–orbit coupling a gap in r²SCAN is usually too narrow, so it needn't be nearer the real one than the gap without."], "caution": "The crystal's structure or ground state is in some doubt; see the notes after the results.", "structure": {"cell": {"a": 12.803, "b": 13.483, "c": 11.868, "beta": 108.93}, "sites": [["Bi", "4g", 0, 0.1723, 0], ["Bi", "8j", 0.0027, 0.1663, 0.3129], ["Bi", "8j", 0.1492, 0.3383, 0.5539], ["Bi", "8j", 0.1755, 0.3432, 0.2305], ["Bi", "8j", 0.1738, 0.3464, 0.8944], ["P", "4i", 0.178, 0, 0.8761], ["P", "4i", 0.162, 0, 0.2582], ["P", "4i", 0.4798, 0, 0.6753], ["O", "4h", 0, 0.2332, 0.5], ["O", "4i", 0.1077, 0, 0.3573], ["O", "4i", 0.173, 0, 0.7448], ["O", "4i", 0.2998, 0, 0.9599], ["O", "4i", 0.2883, 0, 0.3136], ["O", "4i", 0.3527, 0, 0.6405], ["O", "4i", 0.4643, 0, 0.1893], ["O", "8j", -0.0043, 0.2752, 0.1632], ["O", "8j", 0.0091, 0.4039, 0.6207], ["O", "8j", 0.1227, 0.0955, 0.9002], ["O", "8j", 0.1267, 0.0956, 0.1841], ["O", "8j", 0.1688, 0.2483, 0.7208], ["O", "8j", 0.169, 0.2663, 0.0556], ["O", "8j", 0.1644, 0.2492, 0.3812]], "relaxed_in": "r²SCAN", "starting_structure": "a calculated one from the Alexandria database"}, "values": {"filled_shells": {"Bi 6s": {"electrons_per_atom": 1.8, "centre_eV": -8.27, "lower_mark_eV": -10.2, "upper_mark_eV": -0.9}, "Bi 6p": {"electrons_per_atom": 1.3, "centre_eV": -3.76, "lower_mark_eV": -5.9, "upper_mark_eV": -1.6}, "P 3p": {"electrons_per_atom": 1.0, "centre_eV": -5.32, "lower_mark_eV": -6.5, "upper_mark_eV": -3.2}, "O 2p": {"electrons_per_atom": 5.0, "centre_eV": -2.86, "lower_mark_eV": -6.4, "upper_mark_eV": -0.8}}, "shares_within_0.3_eV_of_the_valence_band_top_percent": {"O 2p": 80, "Bi 6s": 16, "Bi 6p": 2, "the rest": 2}, "shares_within_0.3_eV_of_the_conduction_band_bottom_percent": {"Bi 6p": 77, "O 2p": 6, "Bi 6s": 3, "the rest": 14}, "shares_of_the_highest_filled_state_percent": {"O 2p": 81, "Bi 6s": 16, "Bi 6p": 1, "the rest": 2}, "shares_of_the_lowest_empty_state_percent": {"Bi 6p": 80, "Bi 6s": 4, "O 2p": 3, "the rest": 12}}, "ground_state": {"method": "r²SCAN", "program": "our DFT code", "energy_above_hull_meV_per_atom": 0, "magnetic_order": "none"}, "notes_on_the_results": {"notes": ["The remaining notes are on the crystal's structure and ground state.", "The crystal's relaxation moved far from the starting structure.", "The ground state's band edges weren't searched for again with spin–orbit coupling, so its gap with that may be too wide.", "Without spin–orbit coupling, a wide gap in r²SCAN of an oxide of Bi is typically within about 10% of the measured edge of absorption."]}, "run_times": {"this_property": ["Our DFT code, r²SCAN single point with density of states (66 atoms, 3×3×3 k-mesh, 180-point k-mesh for the density of states): 5.3 min on 16 vCPUs (Intel Xeon)."]}}